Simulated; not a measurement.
{"formula": "NiI2", "space_group": "R-3m", "property": "electronic permittivity and Born charges", "method": {"name": "HSE06 perturbation theory, with the ions held, on the structure from r²SCAN+U+rVV10 (U = 2.4 eV on Ni), in its magnetic order", "program": "dft", "known_error": "In our tests of HSE06 on 15 magnetic insulators, beside four in which it gave no value or didn't finish, the electronic permittivity was typically 6% from the measured one, and no crystal's mean error was much over 10%, except in two compounds of Eu, whose values were 20 and 51% too high, but no tested crystal was made of layers or chains."}, "notes": ["The indices and the reflectance, at normal incidence, hold well below the gap and above the vibrations, and the polarisability is by Clausius and Mossotti's relation. A single permittivity is a mean over directions, and the single index and the reflectance follow from the mean electronic permittivity. The principal indices are listed lowest first, and the birefringence is their spread.", "Tensors have x along a and y in the plane of a and b, and a Born tensor is that of the atom at its site's listed position, with a row for each direction of the field.", "The structure's stability wasn't tested in HSE06.", "The values leave out spin–orbit coupling.", "The remaining notes are on the crystal's structure and ground state.", "In our tests on five chlorides and bromides, the gap in r²SCAN with a U was up to 1.5 eV too narrow.", "With spin–orbit coupling a gap in r²SCAN+U+rVV10 is usually too narrow, so it needn't be nearer the real one than the gap without.", "r²SCAN+U+rVV10 can choose the wrong magnetic order, or give one to a crystal that really has none."], "caution": "Some of these results are doubtful; see the notes after them.", "values": {"electronic_permittivity": 5.53, "refractive_index": 2.35, "principal_refractive_indices": [2.128, 2.455, 2.455], "birefringence": 0.326, "reflectance_below_the_gap": 0.163, "electronic_polarisability_Å3_per_formula_unit": 12.9, "electronic_permittivity_tensor": [[6.03, 0, 0], [0, 6.03, 0], [0, 0, 4.53]], "born_charges_e": [{"site": "Ni", "mean": 1.77, "tensor": [[2.17, 0, 0], [0, 2.17, 0], [0, 0, 0.95]]}, {"site": "I", "mean": -0.88, "tensor": [[-1.09, 0, 0], [0, -1.09, 0], [0, 0, -0.48]]}]}, "structure": {"cell": {"a": 3.948, "c": 19.913}, "sites": [["Ni", "3a", 0, 0, 0], ["I", "6c", 0, 0, 0.2555]], "relaxed_in": "r²SCAN+U+rVV10 (U = 2.4 eV on Ni)", "starting_structure": "a calculated one from the Materials Project"}, "ground_state": {"method": "r²SCAN+U+rVV10", "program": "dft", "energy_above_hull_meV_per_atom": 0, "magnetic_order": "antiferromagnetic"}, "notes_on_the_results": {"notes": ["Those differ slightly, which adds to the error of any difference between the runs, and can by itself fail a check.", "The field's first k-mesh was too coarse, so HSE06's response is from a finer one."]}, "run_times": {"this_property": ["HSE06 single point (6 atoms, 25 k-points, spin-polarised): 11 s on 16 vCPUs (AMD EPYC).", "HSE06 DFPT permittivity and Born charges with their ground state (6 atoms, 25 k-points, spin-polarised): 13 min on 16 vCPUs (AMD EPYC).", "PBEsol+U single point, 2 runs (6 atoms, spin-polarised): 6 s (64 k-points) and 12 s (256 k-points) on 4 vCPUs (AMD EPYC).", "PBEsol+U single point with band energies, 3 runs (6 atoms, 256 k-points, spin-polarised): from 18 s (bands at 30 k-points) to 19 s (bands at 50 k-points) on 4 vCPUs (AMD EPYC), summing to 55 s.", "PBEsol+U DFPT permittivity and Born charges with their ground state (6 atoms, 25 k-points, spin-polarised): 1.8 min on 4 vCPUs (AMD EPYC).", "PBEsol+U DFPT permittivity and Born charges with their ground state (6 atoms, 128 k-points, further k-points of its own for the field's response, spin-polarised): 45 s on 16 vCPUs (AMD EPYC).", "HSE06 DFPT permittivity and Born charges with their ground state (6 atoms, 98 k-points, further k-points of its own for the field's response, spin-polarised): 3.5 min on 32 vCPUs (AMD EPYC).", "Together these used 5.8 vCPU-hours."]}}